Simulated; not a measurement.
{"material": "amorphous SiO₂/largely crystalline HfO₂ with an oxide layer of 50% W and 50% Zr, at 10.9×10¹⁴ cations/cm²", "family": "thinner and thicker dipole layers between amorphous silica and largely crystalline hafnia", "design": {"dopant": "Zr", "codopant": "W", "share": 50, "cations": 12}, "added_cations_1e14_per_cm2": {"W": 5.44, "Zr": 5.44}, "method": "Learned potentials made this structure. NEP89 quenched the two films, and PET-MAD relaxed them, and then, with every mass set to 25 u, melted the middle of the stack at 5000 K, held it at 3200 K for 4.5 ps, cooled it to 1400 K in 9 ps and then to 100 K, and relaxed it. r²SCAN at 500 eV (PAW, Γ point, dipole correction) then relaxed it for up to 12 steps, towards 0.12 eV/Å. Atoms tagged 0 stayed where the potentials put them, and those tagged 2 moved as one body. The undoped stacks' and crystalline oxides' values were calculated beforehand in the DFT code, with the same PAW files. A threshold shift is the vacuum step of a blank, which is the same stack with a layer of HfO₂, less this stack's. The blank's layer has as many cations as this one. What HSE06 adds to the blank is taken from a blank with eight. No cell was tested for whether bonds still join the silica to the hafnia.", "check_against_measurements": "At this dose the method failed its check. With La, Al and Y, mean shifts from the blank were 0.37 V off, where predicting no shift gives 0.29, though the three came out in the measured order. From the stack with no layer, which wasn't the check's zero, they were 0.20 V off. The measured values were interpolated or scaled from other doses, and the other elements and quantities are unchecked at this one. No measured shift was compared for W. No measured shift was compared for Zr.", "limits": "There is no silicon channel, gate metal or fixed charge, and the layer was put at the interface by hand. The potentials have no explicit long-range electrostatics. PET-MAD's energies favour large dipoles more than r²SCAN's do, so it probably exaggerates differences between layers. The slab's free faces can set its gap. The melt's height is fixed by an assumed volume for each oxide, which the added thickness mostly repeats.", "note": "This is one small glass. Its step scatters from glass to glass by 0.6 to 1.2 V, depending on the layer, so only the mean of many is a prediction. A state's shares are as the DFT code divides it among the atoms, and another division would give other shares.", "zero_of_the_shifts": "The blank only adds HfO₂ to HfO₂, which should shift nothing, yet its vacuum step lies 0.41 ± 0.05 V from that of the stack with no layer, for an unknown cause. So the zero of these shifts is unsure by about that much, and those from the blank were mostly more negative than the measured ones. This layer's mean shift is negative from the blank and positive from the stack with no layer, so the calculation doesn't show which way it moves a threshold.", "threshold_shift_of_all_cells_V": {"mean": -0.16, "standard_error": 0.068, "cells": 128, "mean_from_the_stack_with_no_layer": 0.25}, "r2SCAN": {"vacuum_step_hafnia_less_silica_eV": 0.187, "slab_gap_eV": 2.84, "highest_filled_state_shares": {"Si": 0.0, "O": 0.95, "Hf": 0.04, "Zr": 0.0, "W": 0.0}, "lowest_empty_state_shares": {"Si": 0.01, "O": 0.38, "Hf": 0.01, "Zr": 0.06, "W": 0.54}, "threshold_shift_V": -1.94, "largest_force_left_eV_per_angstrom": 0.101, "dopants": {"W": {"effective_coordination_number": 4.9, "oxygen_bond_angstrom": 1.855, "share_of_its_oxygens_on_Si": 0.17, "share_of_its_oxygens_on_Hf": 0.4}, "Zr": {"effective_coordination_number": 5.42, "oxygen_bond_angstrom": 2.089, "share_of_its_oxygens_on_Si": 0.07, "share_of_its_oxygens_on_Hf": 0.48}}, "Si_O_Si_bridges": 44, "oxygens_on_one_Si": 7, "O_O_bonds": 0}, "structure_from_the_learned_potentials": {"cell_angstrom": [10.5, 10.5, 32.0], "elements": "Si O O O O O O O O O Si O Si O O Si Si Si O O O O Si O O O O O Si O O Si O O O Si Si O O O O O O O O Si O Si O O Si Si Si O Si Si Si Si O O Si O O Si O O O Si O O Si O O O Hf Hf Hf O O Hf Hf O O O O Hf O O O Hf O O Hf O O O Hf O O Hf Hf Hf O Hf O O O O Hf O Hf O O O Hf Hf O O O O Hf O Hf O Hf O O O O Hf O O O O O O O Hf O O O O Hf Hf Zr W W Zr O O O O O O O O O O W Zr O O Zr O O Zr O O O O O O O W O O O O W O O O W O O Zr", "tags": "101111111000101100001001001001001111110001001000101111111000110011000111211211111111222211121212121221211221222221112122212122121222112111211222111111111111111111111111111111111111111111", "positions_angstrom": [[5.971, 5.098, 12.135], [1.604, 3.578, 8.861], [6.494, 0.841, 12.191], [0.728, 3.604, 11.302], [7.29, 6.012, 12.108], [8.744, 0.091, 10.436], [2.625, 8.922, 15.121], [4.864, 5.522, 11.014], [5.244, 9.52, 10.754], [5.848, 6.997, 9.224], [1.526, 3.075, 7.328], [8.261, 9.441, 5.597], [6.043, 2.226, 12.89], [1.726, 1.472, 7.263], [9.466, 7.572, 12.269], [0.18, 8.631, 12.243], [8.939, 3.014, 6.243], [4.393, 4.19, 7.27], [9.164, 0.213, 7.72], [5.529, 4.785, 6.212], [2.77, 10.05, 10.271], [5.599, 0.946, 6.426], [9.341, 0.075, 6.102], [7.961, 10.176, 14.306], [7.541, 5.536, 7.781], [2.897, 3.779, 6.664], [2.976, 4.57, 12.647], [0.413, 10.182, 5.84], [8.28, 0.438, 9.04], [10.43, 9.966, 13.183], [4.138, 5.215, 8.503], [7.196, 8.347, 6.229], [1.315, 7.779, 13.037], [7.213, 8.653, 12.003], [0.508, 9.046, 10.706], [1.433, 4.046, 12.709], [1.279, 10.043, 9.682], [5.285, 5.309, 13.586], [1.435, 9.415, 8.081], [3.192, 10.084, 6.192], [8.231, 4.339, 5.54], [6.411, 3.532, 11.993], [5.116, 2.912, 7.966], [6.744, 0.899, 8.755], [8.328, 7.037, 10.005], [7.1, 5.345, 6.222], [7.702, 2.66, 7.267], [7.386, 6.855, 8.725], [0.796, 1.141, 9.778], [7.171, 6.848, 5.541], [1.447, 2.596, 10.201], [4.501, 6.292, 9.643], [2.954, 1.783, 12.626], [4.431, 2.222, 13.07], [4.05, 9.247, 9.75], [8.038, 7.343, 11.586], [6.073, 9.768, 12.103], [1.708, 10.411, 6.824], [7.702, 8.119, 7.759], [9.097, 1.572, 5.451], [3.765, 5.037, 14.016], [0.643, 6.774, 15.584], [4.488, 10.1, 8.421], [6.295, 1.896, 7.564], [3.579, 7.65, 9.698], [5.605, 6.431, 16.394], [5.653, 8.899, 6.247], [4.717, 10.113, 6.812], [10.487, 3.394, 6.754], [2.778, 2.166, 11.056], [1.37, 6.598, 14.144], [2.954, 6.37, 14.469], [4.658, 5.912, 26.548], [1.228, 5.954, 22.986], [2.459, 4.306, 22.455], [6.097, 9.416, 25.022], [10.286, 2.462, 21.552], [3.562, 3.938, 20.553], [1.532, 1.569, 20.632], [7.76, 0.606, 22.492], [2.338, 7.596, 22.204], [3.539, 9.327, 22.523], [8.814, 2.414, 22.933], [6.42, 5.942, 22.884], [2.216, 5.914, 26.497], [0.846, 2.415, 25.017], [9.909, 9.414, 26.548], [4.982, 0.665, 24.731], [3.818, 7.749, 20.481], [5.032, 2.53, 21.111], [9.682, 9.545, 16.155], [10.231, 7.665, 24.734], [7.722, 4.145, 22.409], [4.983, 7.663, 24.735], [9.501, 7.734, 20.893], [10.232, 4.165, 24.732], [6.773, 0.717, 18.727], [2.216, 2.415, 26.49], [8.279, 5.824, 19.385], [8.762, 4.163, 26.125], [6.1, 2.414, 25.027], [10.055, 5.646, 20.35], [9.909, 5.914, 26.548], [7.824, 7.506, 22.422], [8.837, 9.309, 22.564], [4.982, 4.163, 24.734], [2.258, 0.662, 24.535], [6.621, 2.394, 14.396], [0.847, 5.915, 25.022], [2.216, 9.418, 26.495], [3.51, 4.162, 26.123], [7.467, 2.417, 26.504], [7.51, 4.16, 24.541], [4.145, 0.657, 20.927], [2.574, 0.737, 22.339], [2.157, 7.653, 18.946], [7.51, 0.67, 24.541], [1.133, 2.394, 23.003], [7.509, 7.664, 24.54], [4.657, 9.413, 26.546], [3.51, 0.662, 26.12], [2.272, 5.903, 17.737], [6.096, 5.913, 25.024], [6.836, 0.18, 20.702], [3.511, 7.663, 26.124], [7.467, 9.418, 26.495], [6.283, 9.471, 22.885], [2.26, 4.166, 24.536], [0.918, 9.547, 22.742], [8.761, 7.664, 26.124], [9.91, 2.413, 26.545], [10.231, 0.664, 24.73], [0.163, 6.948, 18.384], [1.34, 1.823, 17.925], [4.658, 2.412, 26.549], [3.591, 2.492, 22.651], [5.223, 9.305, 15.829], [5.106, 9.358, 21.177], [7.467, 5.915, 26.497], [5.55, 9.524, 18.636], [9.003, 3.788, 20.798], [2.259, 7.664, 24.54], [0.847, 9.414, 25.02], [8.762, 0.664, 26.125], [5.2, 5.979, 20.945], [5.524, 8.253, 17.217], [0.28, 5.611, 17.064], [1.956, 3.213, 19.319], [8.928, 5.812, 22.272], [0.963, 4.129, 16.154], [9.044, 5.475, 16.707], [3.7, 4.11, 15.355], [6.095, 1.125, 16.71], [9.867, 9.848, 19.28], [1.767, 2.6, 13.505], [0.99, 4.102, 21.047], [1.779, 9.303, 17.882], [5.372, 5.496, 18.825], [10.22, 9.401, 21.04], [7.271, 5.745, 17.795], [3.95, 7.593, 17.827], [3.613, 1.039, 15.542], [4.061, 5.267, 17.234], [2.789, 0.241, 13.079], [8.367, 1.45, 17.629], [2.157, 2.484, 16.113], [5.077, 9.438, 13.344], [9.007, 1.879, 15.148], [6.326, 2.246, 22.725], [0.671, 5.225, 13.49], [7.26, 7.832, 17.591], [6.216, 4.227, 21.07], [1.496, 6.549, 20.555], [3.769, 10.035, 14.566], [3.711, 5.957, 22.356], [0.336, 4.419, 18.675], [5.771, 2.209, 19.256], [0.813, 0.939, 15.639], [9.575, 0.109, 14.718], [6.408, 7.646, 20.946], [9.463, 0.673, 21.241], [3.284, 3.402, 17.755], [7.382, 2.202, 16.127], [7.005, 3.799, 16.801], [1.453, 8.978, 20.537], [0.385, 0.036, 17.576]]}, "structure_after_r2SCAN": {"cell_angstrom": [10.5, 10.5, 32.0], "elements": "Si O O O O O O O O O Si O Si O O Si Si Si O O O O Si O O O O O Si O O Si O O O Si Si O O O O O O O O Si O Si O O Si Si Si O Si Si Si Si O O Si O O Si O O O Si O O Si O O O Hf Hf Hf O O Hf Hf O O O O Hf O O O Hf O O Hf O O O Hf O O Hf Hf Hf O Hf O O O O Hf O Hf O O O Hf Hf O O O O Hf O Hf O Hf O O O O Hf O O O O O O O Hf O O O O Hf Hf Zr W W Zr O O O O O O O O O O W Zr O O Zr O O Zr O O O O O O O W O O O O W O O O W O O Zr", "tags": "101111111000101100001001001001001111110001001000101111111000110011000111211211111111222211121212121221211221222221112122212122121222112111211222111111111111111111111111111111111111111111", "positions_angstrom": [[5.889, 5.053, 12.106], [1.604, 3.578, 8.861], [6.442, 0.81, 12.094], [0.642, 3.501, 11.256], [7.218, 5.958, 12.082], [8.761, 0.118, 10.435], [2.459, 8.827, 14.988], [4.792, 5.55, 11.008], [5.242, 9.452, 10.711], [5.848, 6.997, 9.224], [1.526, 3.075, 7.328], [8.261, 9.441, 5.597], [5.979, 2.177, 12.819], [1.726, 1.472, 7.263], [9.422, 7.483, 12.252], [0.126, 8.557, 12.201], [8.939, 3.014, 6.243], [4.393, 4.19, 7.27], [9.164, 0.213, 7.72], [5.529, 4.785, 6.212], [2.745, 10.026, 10.263], [5.599, 0.946, 6.426], [9.341, 0.075, 6.102], [7.816, 10.153, 14.217], [7.541, 5.536, 7.781], [2.897, 3.779, 6.664], [2.91, 4.469, 12.573], [0.413, 10.182, 5.84], [8.28, 0.438, 9.04], [10.319, 9.863, 13.132], [4.138, 5.215, 8.503], [7.196, 8.347, 6.229], [1.278, 7.686, 12.936], [7.184, 8.613, 11.971], [0.464, 8.996, 10.666], [1.364, 3.957, 12.646], [1.253, 10.007, 9.677], [5.197, 5.227, 13.552], [1.435, 9.415, 8.081], [3.192, 10.084, 6.192], [8.231, 4.339, 5.54], [6.291, 3.488, 11.896], [5.116, 2.912, 7.966], [6.744, 0.899, 8.755], [8.322, 6.993, 10.004], [7.1, 5.345, 6.222], [7.702, 2.66, 7.267], [7.386, 6.855, 8.725], [0.768, 1.104, 9.733], [7.171, 6.848, 5.541], [1.418, 2.551, 10.168], [4.484, 6.309, 9.627], [2.9, 1.698, 12.571], [4.371, 2.116, 13.043], [4.026, 9.234, 9.734], [7.987, 7.286, 11.584], [6.039, 9.732, 12.079], [1.708, 10.411, 6.824], [7.702, 8.119, 7.759], [9.097, 1.572, 5.451], [3.671, 4.939, 13.958], [0.474, 6.663, 15.452], [4.488, 10.1, 8.421], [6.295, 1.896, 7.564], [3.55, 7.649, 9.63], [5.399, 6.251, 16.288], [5.653, 8.899, 6.247], [4.717, 10.113, 6.812], [10.487, 3.394, 6.754], [2.752, 2.127, 11.007], [1.272, 6.51, 14.059], [2.848, 6.262, 14.407], [4.304, 5.664, 26.384], [0.877, 5.689, 22.794], [2.124, 4.017, 22.3], [5.743, 9.167, 24.858], [9.939, 2.177, 21.373], [3.23, 3.663, 20.413], [1.19, 1.306, 20.443], [7.417, 0.36, 22.337], [2.066, 7.261, 22.049], [3.185, 9.039, 22.379], [8.482, 2.146, 22.769], [6.088, 5.698, 22.703], [1.863, 5.666, 26.333], [0.493, 2.166, 24.852], [9.555, 9.166, 26.384], [4.628, 0.417, 24.566], [3.539, 7.467, 20.35], [4.694, 2.241, 20.986], [9.482, 9.397, 16.105], [9.877, 7.416, 24.57], [7.392, 3.874, 22.26], [4.63, 7.415, 24.571], [9.255, 7.474, 20.791], [9.879, 3.917, 24.568], [6.344, 0.564, 18.575], [1.863, 2.166, 26.326], [8.076, 5.626, 19.248], [8.409, 3.915, 25.961], [5.746, 2.166, 24.863], [9.774, 5.394, 20.297], [9.555, 5.666, 26.384], [7.506, 7.262, 22.277], [8.503, 9.067, 22.404], [4.629, 3.915, 24.57], [1.904, 0.414, 24.371], [6.603, 2.365, 14.289], [0.494, 5.667, 24.858], [1.863, 9.17, 26.331], [3.156, 3.914, 25.959], [7.114, 2.169, 26.34], [7.157, 3.912, 24.377], [3.773, 0.383, 20.797], [2.212, 0.464, 22.182], [1.923, 7.423, 18.817], [7.156, 0.421, 24.377], [0.787, 2.144, 22.827], [7.156, 7.416, 24.376], [4.304, 9.165, 26.382], [3.157, 0.414, 25.956], [2.036, 5.692, 17.583], [5.743, 5.665, 24.86], [6.417, 0.079, 20.562], [3.158, 7.414, 25.96], [7.113, 9.169, 26.331], [5.947, 9.228, 22.714], [1.906, 3.918, 24.372], [0.537, 9.478, 22.569], [8.408, 7.415, 25.96], [9.557, 2.164, 26.381], [9.877, 0.415, 24.566], [-0.042, 6.864, 18.15], [1.034, 1.672, 17.753], [4.304, 2.163, 26.385], [3.256, 2.23, 22.504], [5.027, 9.113, 15.724], [4.759, 9.11, 21.036], [7.114, 5.667, 26.333], [5.198, 9.319, 18.526], [8.68, 3.545, 20.653], [1.906, 7.416, 24.376], [0.494, 9.166, 24.856], [8.409, 0.415, 25.961], [4.927, 5.726, 20.808], [5.275, 8.044, 17.118], [0.052, 5.472, 16.924], [1.642, 3.006, 19.175], [8.596, 5.554, 22.152], [0.74, 3.992, 15.96], [8.815, 5.345, 16.523], [3.566, 3.972, 15.253], [5.897, 0.946, 16.484], [9.72, 9.581, 19.142], [1.698, 2.511, 13.443], [0.652, 3.821, 20.89], [1.716, 9.168, 17.831], [5.171, 5.279, 18.714], [9.936, 9.154, 20.926], [7.08, 5.571, 17.657], [3.727, 7.324, 17.719], [3.43, 0.911, 15.481], [3.851, 5.058, 17.152], [2.699, 0.156, 12.977], [8.02, 1.365, 17.676], [1.921, 2.369, 15.974], [5.004, 9.414, 13.277], [8.9, 1.738, 15.233], [5.99, 2.007, 22.603], [0.591, 5.152, 13.367], [7.004, 7.676, 17.533], [5.887, 3.936, 20.923], [1.241, 6.229, 20.356], [3.637, 9.937, 14.498], [3.396, 5.661, 22.206], [0.051, 4.282, 18.503], [5.248, 1.99, 19.044], [0.667, 0.729, 15.49], [9.45, -0.016, 14.685], [6.121, 7.415, 20.785], [9.084, 0.407, 21.036], [2.985, 3.221, 17.609], [7.217, 2.063, 16.08], [6.738, 3.65, 16.737], [1.179, 8.65, 20.466], [0.262, -0.197, 17.512]]}, "run_times": ["melt and quench of 2 cells with the learned potential PET-MAD, 64 runs (186 atoms): 4,592 to 6,851 s each on 4 vCPUs (AMD EPYC).", "r²SCAN relaxation, 128 runs (186 atoms): 148 to 1,033 s each on 16 vCPUs (AMD EPYC, Intel Xeon).", "HSE06 single point, 4 runs (186 atoms): 611 to 1,264 s each on 16 vCPUs (AMD EPYC, Intel Xeon)."]}